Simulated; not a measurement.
{"formula": "La4Pb3", "space_group": "I-43d", "property": "phonon spectrum", "method": {"name": "harmonic phonons by finite displacements in r²SCAN", "program": "The DFT code for the forces and phonopy 4.13 for the interpolation, with our own scripts for the force constants and sums", "known_error": "In our tests on crystals that r²SCAN makes metals without moments, the entropy at 298 K was typically 2% from the measured one and at worst 13% too low (13 crystals), the highest optical frequency at Γ, without any longitudinal shift, typically 4% and at worst 14% (14), and the zone's boundary wasn't tested."}, "notes": ["The force constants are from frozen waves at 3 distinct wavevectors, on a superlattice that is at least 17 Å across.", "The electrons are smeared by 0.15 eV, which weakens any anomaly that comes from the Fermi surface.", "The sums over the modes are given whether or not the crystal survives to each temperature, and leave out anharmonicity, thermal expansion and the electrons' part.", "The k-points can move a metal's low modes far: in our tests a denser mesh raised one by half in one metal, and made a large imaginary one real in another.", "An instability that the Fermi surface causes between the calculated wavevectors could be missed, as could a weak one to a uniform strain.", "The Debye temperature is that of a Debye spectrum with the same mean frequency, and can lie far from the usual one, which rests on the sound waves.", "The dispersion's lines are in the reciprocal axes of the conventional cell, and run from Γ up to the wave that doubles the primitive cell. A point with * is interpolated, which is least sure for the lowest branches, and can make a real mode imaginary.", "The vibrations are calculated without spin–orbit coupling, which can shift them with such heavy atoms."], "caution": "Some of these results are doubtful; see the notes after them.", "structure": {"cell": {"a": 9.932}, "sites": [["La", "16c", 0.068, 0.068, 0.068], ["Pb", "12a", 0.375, 0, 0.25]], "relaxed_in": "r²SCAN", "starting_structure": "a measured one from the Crystallography Open Database"}, "values": {"has_imaginary_modes": false, "highest_frequency_cm-1": 120, "optical_frequencies_at_gamma_cm-1": [47, 47, 47, 48, 48, 48, 58, 58, 59, 62, 62, 62, 63, 63, 63, 83, 90, 90, 90, 94, 94, 94, 94, 94, 100, 100, 100, 104, 104, 104, 106, 110, 110, 110, 113, 113, 116, 116, 116], "frequencies_at_zone_boundary_cm-1": {"N": [33, 33, 45, 45, 51, 51, 54, 54, 55, 55, 57, 57, 61, 61, 63, 63, 68, 68, 80, 80, 82, 82, 84, 84, 93, 93, 99, 99, 102, 102, 103, 103, 110, 110, 112, 112, 114, 114, 117, 117, 120, 120], "H": [43, 43, 43, 43, 43, 43, 43, 43, 43, 43, 50, 50, 65, 65, 65, 65, 65, 65, 92, 92, 92, 92, 92, 92, 100, 100, 100, 100, 102, 102, 102, 102, 102, 102, 107, 107, 114, 114, 114, 114, 114, 114]}, "dispersion_cm-1": {"(ζ, 0, 0)": {"ζ = 0": [0, 0, 0, 47, 47, 47, 48, 48, 48, 58, 58, 59, 62, 62, 62, 63, 63, 63, 83, 90, 90, 90, 94, 94, 94, 94, 94, 100, 100, 100, 104, 104, 104, 106, 110, 110, 110, 113, 113, 116, 116, 116], "ζ = 1/2*": [26, 26, 42, 45, 45, 47, 51, 54, 54, 56, 56, 57, 57, 60, 62, 62, 65, 69, 82, 83, 83, 86, 90, 95, 95, 99, 99, 101, 101, 103, 103, 103, 103, 105, 110, 110, 110, 114, 116, 116, 118, 119], "ζ = 1": [43, 43, 43, 43, 43, 43, 43, 43, 43, 43, 50, 50, 65, 65, 65, 65, 65, 65, 92, 92, 92, 92, 92, 92, 100, 100, 100, 100, 102, 102, 102, 102, 102, 102, 107, 107, 114, 114, 114, 114, 114, 114]}, "(ζ, ζ, 0)": {"ζ = 0": [0, 0, 0, 47, 47, 47, 48, 48, 48, 58, 58, 59, 62, 62, 62, 63, 63, 63, 83, 90, 90, 90, 94, 94, 94, 94, 94, 100, 100, 100, 104, 104, 104, 106, 110, 110, 110, 113, 113, 116, 116, 116], "ζ = 1/4*": [19, 24, 35, 42, 47, 49, 50, 52, 54, 55, 57, 58, 61, 61, 62, 64, 66, 68, 82, 85, 85, 86, 88, 88, 92, 97, 98, 100, 101, 101, 103, 104, 106, 107, 111, 112, 113, 115, 115, 117, 117, 118], "ζ = 1/2": [33, 33, 45, 45, 51, 51, 54, 54, 55, 55, 57, 57, 61, 61, 63, 63, 68, 68, 80, 80, 82, 82, 84, 84, 93, 93, 99, 99, 102, 102, 103, 103, 110, 110, 112, 112, 114, 114, 117, 117, 120, 120]}, "(ζ, ζ, ζ)": {"ζ = 0": [0, 0, 0, 47, 47, 47, 48, 48, 48, 58, 58, 59, 62, 62, 62, 63, 63, 63, 83, 90, 90, 90, 94, 94, 94, 94, 94, 100, 100, 100, 104, 104, 104, 106, 110, 110, 110, 113, 113, 116, 116, 116], "ζ = 1/2*": [45, 45, 48, 48, 49, 49, 49, 49, 59, 59, 59, 59, 63, 63, 66, 66, 66, 66, 79, 79, 79, 79, 84, 84, 85, 85, 95, 95, 95, 95, 112, 112, 112, 112, 115, 115, 115, 115, 119, 119, 119, 119], "ζ = 1": [43, 43, 43, 43, 43, 43, 43, 43, 43, 43, 50, 50, 65, 65, 65, 65, 65, 65, 92, 92, 92, 92, 92, 92, 100, 100, 100, 100, 102, 102, 102, 102, 102, 102, 107, 107, 114, 114, 114, 114, 114, 114]}}, "density_of_states": {"bin_width_cm-1": 10, "percent_of_modes": [0, 0, 1, 3, 10, 15, 13, 1, 13, 11, 13, 20]}, "mean_frequency_cm-1": 81, "mean_frequency_by_element_cm-1": {"La": 87, "Pb": 72}, "debye_temperature_of_the_mean_frequency_K": 155, "widest_gap_cm-1": 8, "branch_groups": [{"branches": 18, "range_cm-1": [0, 71], "kinetic_energy_percent": {"Pb": 63, "La": 37}}, {"branches": 24, "range_cm-1": [79, 120], "kinetic_energy_percent": {"La": 72, "Pb": 28}}], "zero_point_energy_meV_per_atom": 15.0, "vibrational_free_energy_meV_per_atom": {"50 K": 13, "100 K": 4, "200 K": -31, "298 K": -77, "600 K": -265, "1000 K": -573}, "vibrational_entropy_J_per_K_mol_atoms": {"50 K": 10.8, "100 K": 24.3, "200 K": 40.5, "298 K": 50.3, "600 K": 67.6, "1000 K": 80.3}, "isochoric_heat_capacity_J_per_K_mol_atoms": {"50 K": 16.1, "100 K": 22.1, "200 K": 24.2, "298 K": 24.6, "600 K": 24.9, "1000 K": 24.9}, "isochoric_specific_heat_at_298_K_J_per_g_K": 0.146, "mean_on_site_force_constant_N_per_m": {"La": 68, "Pb": 72}, "rms_displacement_along_one_axis_at_298_K_Å": {"La": 0.105, "Pb": 0.104}, "rms_displacement_along_one_axis_at_0_K_Å": {"La": 0.04, "Pb": 0.036}}, "ground_state": {"method": "r²SCAN", "program": "dft", "energy_above_hull_meV_per_atom": 0, "magnetic_order": "none"}, "notes_on_the_results": {"notes": ["The zone's boundary is listed only where a wave doubles the cell. The softest mode there has 50% of its kinetic energy on Pb and 50% on La, and moves the atoms mostly across the wavevector.", "It's calculated as a metal, without LO–TO splitting, so if the real crystal has a gap, the top of each band of modes may be too low.", "The remaining notes are on the crystal's structure and ground state.", "Spin–orbit coupling takes the ground state's density of states at the Fermi level from 0.05 to 0.00 per eV per atom."]}, "run_times": {"this_property": ["r²SCAN single point (14 atoms, 6×6×6 k-mesh): 32 s on 4 vCPUs (AMD EPYC).", "r²SCAN single point, 17 runs: from 37 s (14 atoms, 6×6×6 k-mesh) to 5.6 min (28 atoms, 108 k-points) on 16 vCPUs, summing to 48 min.", "phonopy, phonon spectrum and thermal properties from given force constants (14 atoms): 2 s on 4 vCPUs (AMD EPYC).", "phonopy, phonon density of states from given force constants (14 atoms): 3 s on 4 vCPUs (Intel Xeon).", "phonopy, phonon dispersion from given force constants (14 atoms): 3 s on 4 vCPUs (Intel Xeon).", "Together these used 13 vCPU-hours."]}}